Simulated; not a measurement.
{"formula": "C15H14BrCuN3O2", "space_group": "P-1", "property": "effective masses", "method": {"name": "r²SCAN+rVV10 without spin–orbit coupling or phonons, as the bare bands' conductivity masses, averaged over each edge's carriers at 300 K", "program": "The DFT code and BoltzTraP2 26.3.1"}, "notes": ["A carrier's mass is the harmonic mean over directions.", "The distance to the next band is the least at one k-point, among the states within 0.1 eV of the edge.", "A density-of-states mass is that of one band with both spins which would hold as many carriers.", "The moments are held in their order, which a real crystal may have lost at 300 K. Another order, even of nearly the same energy, can halve or double a heavy mass.", "Values are capped at 50 mₑ. A heavier mass is only rough, and the interpolation's noise can make it far too light.", "Coordinates of k are in the reciprocal axes of the conventional cell.", "The remaining notes are on the crystal's structure and ground state.", "r²SCAN binds monovalent Cu in oxides too weakly against divalent Cu and the metal, by about 0.1 eV for each Cu atom in our test against measurement. So it makes Cu₂O unstable against CuO and Cu, though the real one is stable. r²SCAN binds monovalent Cu in halides too weakly against divalent Cu and the metal, by 0.3 to 0.5 eV for each Cu atom in our tests against measurement. So it makes the real CuCl, CuBr and CuI unstable, and halides with less Cu too stable.", "Without a U, the gap in r²SCAN+rVV10 of a compound with moments on an open d shell can be several times too narrow.", "r²SCAN+rVV10 can choose the wrong magnetic order, or give one to a crystal that really has none."], "caution": "Some of these results are doubtful; see the notes after them.", "values": {"electron_mass_mₑ": "over 50", "electron_masses_by_direction_mₑ": {"along c": 36, "normal to the bc plane": "over 50", "at 3° from b": "over 50"}, "electron_density_of_states_mass_mₑ": 10, "effective_density_of_conduction_states_at_300_K_per_cm3": 8.4e+20, "conduction_bottom_at": "zone-boundary point k = (0.5, 0, −0.5)", "distance_to_the_next_conduction_band_of_its_spin_eV": 0.03, "distance_to_the_conduction_bottom_of_the_other_spin_eV": 1.27, "hole_mass_mₑ": 9.9, "hole_masses_by_direction_mₑ": {"along a": 3.4, "normal to the ab plane": "over 50", "at 2° from the normal to the ac plane": "over 50"}, "hole_density_of_states_mass_mₑ": 6.5, "effective_density_of_valence_states_at_300_K_per_cm3": 4.2e+20, "valence_top_at": "zone-boundary point k = (0.5, 0, −0.5)", "distance_to_the_next_valence_band_of_its_spin_eV": 0.01, "distance_to_the_valence_top_of_the_other_spin_eV": 0.08}, "structure": {"cell": {"a": 7.952, "b": 9.471, "c": 10.101, "alpha": 92.07, "beta": 90.9, "gamma": 94.28}, "sites": [["N", "2i", 0.128, 0.3953, 0.3139], ["N", "2i", 0.1707, 0.3891, 0.5647], ["N", "2i", 0.2721, 0.5805, 0.0375], ["H", "2i", 0.0213, 0.187, 0.3297], ["H", "2i", 0.0782, 0.851, 0.1965], ["H", "2i", 0.1218, 0.6823, 0.6478], ["H", "2i", 0.1504, 0.8617, 0.4378], ["H", "2i", 0.1552, 0.3219, 0.8881], ["H", "2i", 0.1436, 0.1185, 0.0105], ["H", "2i", 0.1629, 0.566, 0.9816], ["H", "2i", 0.2028, 0.8875, 0.9035], ["H", "2i", 0.282, 0.1952, 0.2259], ["H", "2i", 0.3144, 0.4708, 0.7245], ["H", "2i", 0.3955, 0.6923, 0.8908], ["H", "2i", 0.4701, 0.039, 0.3367], ["H", "2i", 0.4741, 0.1922, 0.7685], ["H", "2i", 0.4768, 0.3413, 0.97], ["Cu", "2i", 0.3001, 0.491, 0.4242], ["C", "2i", 0.0077, 0.7835, 0.2637], ["C", "2i", 0.0095, 0.2946, 0.3714], ["C", "2i", 0.0442, 0.2975, 0.518], ["C", "2i", 0.0477, 0.7904, 0.3978], ["C", "2i", 0.1218, 0.4236, 0.1877], ["C", "2i", 0.1233, 0.3117, 0.7834], ["C", "2i", 0.2098, 0.396, 0.6944], ["C", "2i", 0.2286, 0.0508, 0.058], ["C", "2i", 0.2616, 0.9213, -0.0018], ["C", "2i", 0.2679, 0.5304, 0.1577], ["C", "2i", 0.3041, 0.0933, 0.1797], ["C", "2i", 0.3693, 0.8334, 0.0602], ["C", "2i", 0.3998, 0.6903, -0.0012], ["C", "2i", 0.4111, 0.0057, 0.2421], ["C", "2i", 0.4435, 0.8764, 0.1826], ["O", "2i", 0.0201, 0.3725, 0.1005], ["O", "2i", 0.378, 0.5639, 0.2462], ["Br", "2i", 0.4421, 0.6841, 0.5524]], "relaxed_in": "r²SCAN+rVV10", "starting_structure": "a measured one from the Crystallography Open Database"}, "ground_state": {"method": "r²SCAN+rVV10", "program": "dft", "energy_above_hull_meV_per_atom": 206, "magnetic_order": "ferromagnetic", "kind_of_order_is_decided_in_this_method": false}, "notes_on_the_results": {"notes": ["Electrons, whose edge lies at the zone-boundary point k = (0.5, 0, −0.5): 36.2 mₑ along c, 120 normal to the bc plane and 600 at 3° from b, with a harmonic mean of 80. Their density-of-states mass, that of one band with both spins which would hold as many carriers as all their valleys do, is 10.4 mₑ. At the edge's own wavevector, the next band of its spin lies 0.04 eV higher. Among the states within 0.1 eV of the edge, that vertical distance falls to about 0.03 eV. The other spin's edge lies about 1.27 eV higher.", "Holes, whose edge lies at the zone-boundary point k = (0.5, 0, −0.5): 3.40 mₑ along a, 110 normal to the ab plane and 1300 at 2° from the normal to the ac plane, with a harmonic mean of 9.87. Their density-of-states mass, that of one band with both spins which would hold as many carriers as all their valleys do, is 6.49 mₑ. At the edge's own wavevector, the next band of its spin lies 0.25 eV lower. Among the states within 0.1 eV of the edge, that vertical distance falls to about 0.01 eV. The other spin's edge lies about 0.08 eV lower.", "The gap of these bands, 1.48 eV, is well under HSE06's, 3.38, but HSE06 can overstate the gaps of such compounds, so either may be the nearer.", "The remaining notes are on the crystal's structure and ground state.", "The magnetic order is undecided, since the lowest states are too close to rank with confidence."], "on_the_method": {"known_error": "We have no test on magnets or on crystals of molecules or on bands as narrow as its electrons' and holes', whose masses depend strongly on the functional, and whose real carriers often hop as small polarons."}}, "run_times": {"this_property": ["r²SCAN+rVV10 single point with band energies, 4 runs (72 atoms, 64 k-points, spin-polarised): from 2.0 min (bands at 37 k-points) to 6.1 min (bands at 320 k-points) on 16 vCPUs (Intel Xeon), summing to 18 min.", "BoltzTraP2, band interpolation and Boltzmann transport (72 atoms, 9 bands, 283 irreducible k-points): 3 s on 4 vCPUs (AMD EPYC).", "Together these used 4.7 vCPU-hours."]}}